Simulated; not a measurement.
{"formula": "TiPt12Sn3", "space_group": "P4/mmm", "property": "plasma frequency and Fermi velocity", "method": {"name": "r²SCAN", "program": "The DFT code and BoltzTraP2 26.3.1", "known_error": "In our tests on 28 metals, its plasma frequencies missed the measured ones by 13% in the median and were mostly too high, most of all in the magnets Fe and FeSn, at 1.7 and 2.6 times the measured."}, "notes": ["BoltzTraP2 interpolated the bands from 207 irreducible k-points. The sums over the Fermi surface are at 300 K, without spin–orbit coupling. The plasma frequency is Drude's, unscreened. All electrons are taken to have one mean free path λ, which isn't calculated. Correlations that make electrons heavier are left out."], "values": {"plasma_frequency_eV": 2.04, "rms_fermi_velocity_1e5_m_per_s": 2.9, "resistivity_times_mean_free_path_1e-16_ohm_m2": 36.6, "lowest_plasma_frequency_eV": 1.8, "highest_plasma_frequency_eV": 2.15, "resistivity_times_mean_free_path_along_best_axis_1e-16_ohm_m2": 33.2, "resistivity_times_mean_free_path_along_worst_axis_1e-16_ohm_m2": 45.6}, "structure": {"cell": {"a": 3.994, "c": 16.047}, "sites": [["Ti", "1a", 0, 0, 0], ["Pt", "1c", 0.5, 0.5, 0], ["Pt", "1d", 0.5, 0.5, 0.5], ["Pt", "2h", 0.5, 0.5, 0.2461], ["Pt", "4i", 0, 0.5, 0.1173], ["Pt", "4i", 0, 0.5, 0.3733], ["Sn", "1b", 0, 0, 0.5], ["Sn", "2g", 0, 0, 0.2471]], "relaxed_in": "r²SCAN", "starting_structure": "a calculated one from the Alexandria database"}, "ground_state": {"method": "r²SCAN", "program": "dft", "energy_above_hull_meV_per_atom": 0, "magnetic_order": "none"}, "notes_on_the_results": {"notes": ["The plasma frequency is 2.15 eV in the ab plane and 1.80 along c, with a root mean square of 2.04. On their own k-mesh, these sums have 0.30 states per eV and atom at the Fermi level.", "The resistivity times λ is 33.2 × 10⁻¹⁶ Ω m² in the ab plane and 45.6 along c, with a harmonic mean of 36.6."]}, "run_times": {"this_property": ["r²SCAN single point with band energies, 5 runs (16 atoms, 196 k-points): from 5 s (bands at 40 k-points) to 91 s (bands at 320 k-points) on 16 vCPUs, summing to 2.6 min.", "BoltzTraP2, band interpolation and Boltzmann transport, 3 runs (16 atoms, 9 bands): from 2 s (98 irreducible k-points) to 3 s (207 irreducible k-points) on 4 vCPUs (AMD EPYC), summing to 8 s.", "Together these used 42 vCPU-minutes."]}}